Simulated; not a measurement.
{"formula": "ScZrAl2", "space_group": "Amm2", "property": "plasma frequency and Fermi velocity", "method": {"name": "r²SCAN", "program": "The DFT code and BoltzTraP2 26.3.1", "known_error": "In our tests on 28 metals, its plasma frequencies missed the measured ones by 13% in the median and were mostly too high, most of all in the magnets Fe and FeSn, at 1.7 and 2.6 times the measured."}, "notes": ["BoltzTraP2 interpolated the bands from 560 irreducible k-points. The sums over the Fermi surface are at 300 K, without spin–orbit coupling. The plasma frequency is Drude's, unscreened. All electrons are taken to have one mean free path λ, which isn't calculated. Correlations that make electrons heavier are left out.", "These are the figures of the magnetic order that is given, and can change much with that order."], "caution": "The crystal's structure or ground state is in some doubt; see the notes after the results.", "values": {"plasma_frequency_eV": 3.7, "rms_fermi_velocity_1e5_m_per_s": 3.85, "resistivity_times_mean_free_path_1e-16_ohm_m2": 15.1, "lowest_plasma_frequency_eV": 2.58, "highest_plasma_frequency_eV": 5.17, "resistivity_times_mean_free_path_along_best_axis_1e-16_ohm_m2": 8.14, "resistivity_times_mean_free_path_along_worst_axis_1e-16_ohm_m2": 29.2}, "structure": {"cell": {"a": 4.332, "b": 3.32, "c": 11.007}, "sites": [["Sc", "2a", 0, 0, 0], ["Zr", "2b", 0.5, 0, 0.3223], ["Al", "2a", 0, 0, 0.7316], ["Al", "2b", 0.5, 0, 0.5916]], "relaxed_in": "r²SCAN", "starting_structure": "a calculated one from the Alexandria database"}, "ground_state": {"method": "r²SCAN", "program": "dft", "energy_above_hull_meV_per_atom": 52, "magnetic_order": "antiferromagnetic", "kind_of_order_is_decided_in_this_method": false}, "notes_on_the_results": {"notes": ["The plasma frequency is 5.17 eV along b, 2.77 along a and 2.58 along c, with a root mean square of 3.70. On their own k-mesh, these sums have 0.70 states per eV and atom at the Fermi level.", "The resistivity times λ is 8.14 × 10⁻¹⁶ Ω m² along b, 24.0 along a and 29.2 along c, with a harmonic mean of 15.1.", "The remaining notes are on the crystal's structure and ground state.", "Another structure of this formula, one from Alexandria in space group P4/mmm, lies 12 meV per atom below the crystal.", "The magnetic order is undecided, since the lowest states are too close to rank with confidence. DFT often gives a metal weak moments that the real one lacks, so this one's may not be real."]}, "run_times": {"this_property": ["r²SCAN single point with band energies, 5 runs (8 atoms, 1,280 k-points, spin-polarised): from 15 s (bands at 228 k-points) to 20 s (bands at 560 k-points) on 16 vCPUs (AMD EPYC), summing to 90 s.", "BoltzTraP2, band interpolation and Boltzmann transport, 3 runs (8 atoms): from 4 s (12 bands, 100 irreducible k-points) to 7 s (14 bands, 560 irreducible k-points) on 4 vCPUs (AMD EPYC), summing to 16 s.", "Together these used 25 vCPU-minutes."]}}